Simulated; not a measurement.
{"formula": "Sr2Sc2O5", "space_group": "C2/m", "property": "Seebeck coefficient against doping and temperature", "of": {"carriers": "electrons"}, "method": {"name": "Boltzmann equation at a constant relaxation time, on r²SCAN's bands with spin–orbit coupling", "program": "The DFT code and BoltzTraP2 26.3.1", "known_error": "In our only tests with gaps over 1 eV in r²SCAN, on three oxides and TiCoSb, whose gaps reach 2.2 eV, it fell short of all 14 measured coefficients, typically by a third."}, "notes": ["BoltzTraP2 interpolated the bands from 280 k-points that symmetry leaves distinct, and misses further points near the edges by about 1 meV.", "Each mass is that of one parabolic band with as many electrons and the same conductivity or Seebeck coefficient.", "The values without an axis are for grains of all orientations side by side. In so low a symmetry the axes are the conductivity's principal ones, which are found anew at each doping and temperature.", "While one sign of carrier conducts, the coefficient depends on how the relaxation time changes with energy, and not on its length. The second set of values has scattering in proportion to the density of states, which in doped crystals missed measurements by more, nearly always falling short, and sometimes had the wrong sign.", "Doping only moves the Fermi level in the static crystal's bands, which is crude at 10²¹ per cm³. Phonon drag and polarons are left out, and whether the crystal can be so doped or so heated isn't calculated.", "The remaining notes are on the crystal's structure and ground state.", "The gap in r²SCAN is typically 20 to 30% too narrow, by our tests."], "caution": "Some of these results are doubtful; see the notes after them.", "values": {"net_doping_per_cm3": [1e+18, 1e+19, 1e+20, 1e+21], "seebeck_coefficient_microvolt_per_K": {"300 K": [-545, -348, -163, -54], "600 K": [-641, -443, -251, -105], "900 K": [-705, -507, -312, -145]}, "seebeck_coefficient_with_scattering_by_density_of_states_microvolt_per_K": {"300 K": [-495, -300, -122, -16], "600 K": [-582, -384, -192, -36], "900 K": [-632, -434, -239, -66]}, "seebeck_coefficient_by_axis_microvolt_per_K": {"best conducting": {"300 K": [-546, -349, -164, -58], "600 K": [-644, -446, -255, -110], "900 K": [-711, -513, -318, -152]}, "second": {"300 K": [-544, -347, -162, -49], "600 K": [-637, -440, -247, -95], "900 K": [-697, -499, -304, -134]}, "third": {"300 K": [-544, -347, -162, -53], "600 K": [-640, -442, -250, -105], "900 K": [-704, -506, -311, -144]}}, "conductivity_over_relaxation_time_1e18_per_ohm_m_s": {"300 K": [0.03, 0.3, 3.0, 27], "600 K": [0.029, 0.29, 2.9, 26], "900 K": [0.027, 0.27, 2.6, 23]}, "conductivity_over_relaxation_time_by_axis_1e18_per_ohm_m_s": {"best conducting": {"300 K": [0.039, 0.39, 3.9, 37], "600 K": [0.038, 0.38, 3.7, 35], "900 K": [0.035, 0.35, 3.5, 32]}, "second": {"300 K": [0.028, 0.28, 2.8, 25], "600 K": [0.027, 0.27, 2.6, 23], "900 K": [0.024, 0.24, 2.4, 20]}, "third": {"300 K": [0.023, 0.23, 2.3, 20], "600 K": [0.022, 0.22, 2.2, 19], "900 K": [0.02, 0.2, 2.0, 18]}}, "fermi_level_above_the_conduction_band_bottom_eV": {"300 K": [-0.1, -0.04, 0.04, 0.22], "600 K": [-0.25, -0.13, 0.0, 0.2], "900 K": [-0.44, -0.26, -0.07, 0.17]}, "conductivity_mass_in_electron_masses": {"300 K": [0.93, 0.93, 0.94, 1.0], "600 K": [0.98, 0.98, 0.99, 1.1], "900 K": [1.1, 1.1, 1.1, 1.2]}, "seebeck_mass_in_electron_masses": {"300 K": [1.5, 1.5, 1.5, 1.8], "600 K": [1.6, 1.6, 1.6, 1.9], "900 K": [1.7, 1.7, 1.7, 1.9]}, "highest_power_factor_over_relaxation_time_1e10_W_per_m_K2_s": {"300 K": 8.1, "600 K": 28, "900 K": 49}, "doping_at_that_power_factor_per_cm3": {"300 K": 1e+20, "600 K": 1e+21, "900 K": 1e+21}, "seebeck_coefficient_at_that_power_factor_microvolt_per_K": {"300 K": -136, "600 K": -105, "900 K": -145}, "gap_of_these_bands_eV": 4.14}, "structure": {"cell": {"a": 11.486, "b": 4.15, "c": 6.101, "beta": 114.1}, "sites": [["Sr", "4i", 0.3861, 0, 0.6888], ["Sc", "4i", 0.1429, 0, 0.8654], ["O", "2a", 0, 0, 0], ["O", "4i", 0.1483, 0, 0.5502], ["O", "4i", 0.3387, 0, 0.0712]], "relaxed_in": "r²SCAN", "starting_structure": "a calculated one from the Alexandria database"}, "ground_state": {"method": "r²SCAN", "program": "dft", "energy_above_hull_meV_per_atom": 92, "magnetic_order": "none"}, "notes_on_the_results": {"notes": ["The bands have a gap of 4.14 eV, against a gap of 4.14 eV without spin–orbit coupling.", "Within 0.3 eV of their bottom, the conduction bands have minima at a point near k = (0.99, 0.32, 0) (2 valleys), at Γ (one valley, 0.19 eV higher) and at the zone-boundary point k = (0, 0, 0.5) (one valley, 0.29 eV higher). Here k is in the reciprocal axes of the conventional cell. Valleys with a barrier of under 15 meV between them count as one.", "The highest power factor is sought among the dopings of 10¹⁷ to 10²¹ per cm³ that give the coefficient the carriers' own sign, and leave the Fermi level within 0.5 eV of the gap. At 600 and 900 K it is still rising at one of those limits."]}, "run_times": {"this_property": ["r²SCAN+SOC single point with band energies, 2 runs (9 atoms, 72 k-points): 12 s (bands at 85 k-points) and 19 s (bands at 235 k-points) on 16 vCPUs (AMD EPYC).", "BoltzTraP2, band interpolation and Boltzmann transport (9 atoms, 10 bands, 280 irreducible k-points): 4 s on 4 vCPUs (AMD EPYC).", "BoltzTraP2, band interpolation and search for valleys (9 atoms, 10 bands, 280 irreducible k-points): 2 s on 4 vCPUs (AMD EPYC).", "Together these used 8.7 vCPU-minutes."]}}